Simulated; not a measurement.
{"formula": "La2Si3O9", "space_group": "C2/m", "property": "refractive index and optical absorption", "method": {"name": "r²SCAN by independent particles, moved to HSE06's gap, without excitons, local fields, phonons or spin–orbit coupling", "program": "dft", "known_error": "In our tests on 54 crystals with direct gaps over 1.2 eV, it missed the refractive index measured below the gap by 3% on average, while Abbe numbers were about a quarter too high, and absorption near the edge was often only half the measured."}, "notes": ["r²SCAN misplaces the f levels of La, so the transitions from or to them are unreliable.", "The onsets share the error of HSE06's gap. In our tests on 19 crystals other than halides to which it gave over 6 eV, HSE06 missed the measured gap, mostly an edge of absorption, by 0.65 eV on average, and was usually too narrow.", "Coordinates of k are in the reciprocal axes of the conventional cell.", "The remaining notes are on the crystal's structure and ground state.", "The gap in r²SCAN is typically 20 to 30% too narrow, by our tests."], "caution": "The crystal's structure or ground state is in some doubt; see the notes after the results.", "structure": {"cell": {"a": 16.621, "b": 5.489, "c": 7.393, "beta": 111.34}, "sites": [["La", "4i", 0.1135, 0, 0.7141], ["La", "4i", 0.2102, 0, 0.3296], ["Si", "4g", 0, 0.2367, 0], ["Si", "4i", 0.3314, 0, 0.9566], ["Si", "4i", 0.4316, 0, 0.5732], ["O", "4h", 0, 0.2976, 0.5], ["O", "4i", 0.0222, 0, 0.1703], ["O", "4i", 0.2636, 0, 0.7375], ["O", "4i", 0.2877, 0, 0.1155], ["O", "4i", 0.4761, 0, 0.8238], ["O", "8j", 0.1083, 0.2541, 0.0134], ["O", "8j", 0.1436, 0.2792, 0.4876]], "relaxed_in": "r²SCAN", "starting_structure": "a calculated one from the Alexandria database"}, "values": {"refractive_index_at_long_wavelengths": 1.85, "electronic_permittivity": 3.43, "refractive_index_at_589_nm": 1.87, "refractive_index_at_589_nm_by_polarisation": {"at 43° from c": 1.84, "along b": 1.88, "at 22° from a": 1.9}, "birefringence_at_long_wavelengths": 0.052, "birefringence_at_589_nm": 0.055, "abbe_number": 61, "onset_of_direct_absorption_at_1_per_μm_eV": 6.57, "onset_above_band_gap_eV": 0.18, "onset_of_direct_absorption_at_10_per_μm_eV": 6.76, "direct_absorption_at_589_nm_per_μm": 0, "efficiency_of_an_ideal_solar_cell_0.5_μm_thick_by_direct_absorption_percent": 0.0}, "ground_state": {"method": "r²SCAN", "program": "dft", "energy_above_hull_meV_per_atom": 71, "magnetic_order": "none"}, "notes_on_the_results": {"notes": ["Every transition is moved up by 1.26 eV, which makes the least direct gap 6.39 eV, as in HSE06. That is also its band gap.", "The transition across r²SCAN's least direct gap, at the zone-boundary point k = (1, 0, 0), is forbidden or nearly so: its Kane energy 2|p|²/m is under 0.01 eV. The first transition at that point whose mean Kane energy is 1 eV or more lies 1.82 eV higher.", "Some polarisation reaches 1 per μm at 6.54 eV, and at 6.73 eV all of them do, a spread of 0.18 eV.", "Up to 13 eV, the mean ε₂, smoothed, has peaks of 1.9 at 7.6 eV and 4.8 at 10.7 eV.", "The remaining notes are on the crystal's structure and ground state.", "Another structure of this formula, one from the Materials Project in space group P6_3/m, lies 29 meV per atom below the crystal."]}, "run_times": {"this_property": ["HSE06 single point with band energies (28 atoms, 16 k-points, bands at 2 k-points): 73 s on 16 vCPUs (AMD EPYC).", "r²SCAN single point with independent-particle optics (28 atoms, 60 k-points, 121 empty bands): 24 min on 4 vCPUs (AMD EPYC).", "r²SCAN single point with independent-particle optics (28 atoms, 60 k-points, 1 k-point for the optics, 97 empty bands): 16 s on 16 vCPUs (AMD EPYC).", "Together these used 2.0 vCPU-hours."]}}